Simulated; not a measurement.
{"formula": "CdGeBi2", "space_group": "I-42d", "property": "Bader charges", "method": {"name": "r²SCAN+rVV10, with Bader's analysis of the density", "program": "our DFT code", "known_error": "In our tests on over 100 crystals, our DFT code's and VASP's mean charges of an element differed by 0.01 e in the median, and by about 0.3 e at most, in perchlorates, where our DFT code's match a calculation with all the electrons."}, "notes": ["A Bader charge is not an oxidation state: in a salt it's usually smaller, and in an alloy it also counts how the atoms share the space.", "Our own script averages the atoms' charges, and gives any maximum of the density on a bond between two like atoms of a non-metal or metalloid to those atoms.", "Electrons between the atoms, as in an electride, count as an atom's unless the density has a maximum there.", "The values leave out spin–orbit coupling."], "structure": {"cell": {"a": 6.588, "c": 12.605}, "sites": [["Cd", "4a", 0, 0, 0], ["Ge", "4b", 0, 0, 0.5], ["Bi", "8d", 0.2674, 0.25, 0.125]], "relaxed_in": "r²SCAN+rVV10", "starting_structure": "a calculated one from the Alexandria database"}, "values": {"mean_charges_e": {"Cd": 0.24, "Ge": -0.05, "Bi": -0.09}, "mean_basin_volumes_Å3": {"Cd": 28.7, "Ge": 27.5, "Bi": 40.3}}, "ground_state": {"method": "r²SCAN+rVV10", "program": "our DFT code", "energy_above_hull_meV_per_atom": 167, "magnetic_order": "none"}, "notes_on_the_results": {"notes": ["The remaining notes are on the crystal's structure and ground state.", "Spin–orbit coupling takes the ground state's density of states at the Fermi level from 0.07 to 0.15 per eV per atom."]}, "run_times": {"this_property": ["Our DFT code, r²SCAN+rVV10 single point with Bader charges (8 atoms, 392 k-points): 43 s on 4 vCPUs (AMD EPYC)."]}}